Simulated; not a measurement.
{"step": "Mo(CH2CHCH2)Cp(CO)2* + O* → Mo(cyclo[CCHCHCHCH])(CH2CHCH2)(CO)2* + OH*", "abbreviations": {"Cp": "cyclopentadienyl, C5H5"}, "face": "Mo(321)", "about": "Part of a network of reactions for the thermal atomic layer deposition of Mo on itself. The slab was cut from the crystal at rev-vdW-DF2's lattice (a = 3.149 Å), and is 8.2 Å thick, with its lowest 45% of atoms held. It has narrow (110) terraces, between close-packed steps. In rev-vdW-DF2's tests of this slab with Cl, CO and an adatom, a finer k-mesh than the energies' moved an energy of adsorption by up to 0.02 eV (0.9%), a wider cell (where the site was the same) by 0.010 eV (0.5%), and more held layers by 0.007 eV (0.4%), where the percentages are of those energies' mean size.", "method": "Plane-wave PAW DFT in our DFT code. rev-vdW-DF2 made the structures and vibrations, from starts that learned potentials proposed, and r²SCAN+rVV10, optB88-vdW and RPBE are single points on those structures. optB88-vdW is close kin to rev-vdW-DF2, so their agreement shows little, and RPBE has no dispersion, so it binds large fragments too weakly. A star marks what is adsorbed. Each fragment is alone in its cell on a clean face, where a film that grows is crowded and rough. Energies are electronic, with no zero-point energy unless they say so. The slab is Mo99, with its lowest 45 atoms held, in a cell of 1.67 nm² by 25 Å, with a dipole correction. Its k-mesh is 2×2 shifted for structures and 2×2 shifted for energies, which are extrapolated from a Gaussian smearing of 0.2 eV. Each energy had a search for lower electronic states. rev-vdW-DF2's also tested for a magnet, and the other methods have spin only where it found one. Wavenumbers are with the slab held still, so by the reduced mass the stretch of a bond to one of its atoms is too low, by up to about half where that atom is much the lighter. Reactants and products are each at their lowest found, and apart, from runs that aren't among those timed here. For a metal complex that any cycle doses, a whole silane, H2, O2, O3 and N2O, that is only among the forms in which it lands from the gas. Atoms count as bonded within 1.22 times the sum of their covalent radii plus 0.1 Å, and hollows of different stacking aren't told apart.", "search": "The learned potential PET-MAD began 54 scans and 120 guesses with the bonds half made, and refined the lowest, which it also tried at 72 other places. Another learned potential climbed from 32 copies of the lowest tops. A second search began from a low pose of Mo(CH2CHCH2)Cp(CO)2* that DFT had relaxed. DFT tried 3 of the lowest paths, and a lower one may exist. Moves between sites and conformers are taken to be faster than the step. One calculator jumped between all these structures, which is the likely cause of any warning on its trajectory's energy. This is a second and harder search, whose top is given in place of the first one's.", "known_errors": ["Against 15 barriers of small molecules on Ru, Rh, Ir and NiAl, derived from measurements (three are those of functionals that match molecular beams, one of them RPBE), the mean absolute error was 0.41 eV (46% of the mean size) in rev-vdW-DF2, 0.50 (55%) in r²SCAN+rVV10, 0.35 (39%) in optB88-vdW and 0.16 (18%) in RPBE. On average rev-vdW-DF2 put the 7 from the gas 0.56 eV (77%) too low, the 5 splittings on the surface 0.29 eV (31%) too low and the 3 recombinations 0.28 eV (22%) too high. In rev-vdW-DF2, 29 differences between them of over 0.2 eV (0.87 on average) were 58% off, and 86% had the right sign. So rev-vdW-DF2 missed our pass mark (0.2 eV and 25%, with differences under 50% off and 85% right in sign). RPBE met it. Trends between faces are barely tested. No measured case had a halogen, a precursor or a large ligand, or was on Mo or a silicide.", "In all 26 whole reactions that were checked against tabulated enthalpies (of metal halides, carbonyls and RuO₄), all four methods put the way from the gaseous precursor to the film too far uphill, by a mean 1.6 to 1.9 eV a molecule (47% to 57% of the mean size). Their spread doesn't show this error, and how it's shared among the steps is unknown.", "A random 162 steps were searched again on PET-MAD alone, about three times as hard and from another seed. In rev-vdW-DF2 its top was over 0.1 eV lower (about 14% of a typical barrier) in 24, and that much higher in 11. Only 10 of the lower ones were converged saddles that lead to the products, and those were at most 0.5 eV lower.", "As a test of the program alone, VASP made r²SCAN+rVV10 single points on the same structures for 1099 steps of smaller fragments without spin. Its barriers differed from our DFT code's by a mean 0.004 eV (0.6% of their mean size), and by at most 0.03."], "outcome": "The top is a saddle that was converged on DFT's forces, with a negative curvature along its mode. DFT relaxations from its two sides gave the structures before and after it. Those could stop at 0.05 eV/Å, so either may be a shelf and no true minimum.", "top_above_the_reactants_eV": {"rev-vdW-DF2": 1.21, "r²SCAN+rVV10": 1.28, "optB88-vdW": 1.1, "RPBE": 0.89, "range": "0.39 eV, 35% of their mean size (0.18 eV without RPBE)"}, "reaction_energy_eV": {"rev-vdW-DF2": -0.13, "r²SCAN+rVV10": -0.28, "optB88-vdW": -0.06, "RPBE": -0.22, "range": "0.22 eV, 128% of their mean size (0.22 eV without RPBE)", "signs": "agree"}, "rates": {"about": "By transition-state theory, at kT/h over the highest in free energy of the top and the two sides, with no tunnelling, diffusion or count of equivalent paths. Where two fragments meet, a constant is per site, and is to be multiplied by both coverages. The adsorbate's atoms vibrate harmonically on a rigid slab, with imaginary modes and those under 50 cm⁻¹ raised to that, which understates the entropy of what is loosely bound.", "°C": [200, 300, 400], "forward": {"rev-vdW-DF2_zero_point_change_to_the_top_eV": -0.05, "rev-vdW-DF2_prefactor_over_the_top_at_300_°C_per_s": "2.2e+13", "log10_rate_constant_per_s": {"rev-vdW-DF2": [0.9, 3.1, 4.7], "r²SCAN+rVV10": [0.1, 2.5, 4.2], "optB88-vdW": [2.1, 4.1, 5.5], "RPBE": [4.3, 6.0, 7.1], "range": [4.2, 3.5, 2.9], "range_without_RPBE": [2.0, 1.6, 1.3]}}, "backward": {"rev-vdW-DF2_zero_point_change_to_the_top_eV": 0.01, "rev-vdW-DF2_prefactor_over_the_top_at_300_°C_per_s": "6.1e+12", "log10_rate_constant_per_s": {"rev-vdW-DF2": [-1.6, 0.9, 2.6], "r²SCAN+rVV10": [-3.9, -1.0, 1.0], "optB88-vdW": [0.2, 2.4, 3.9], "RPBE": [0.9, 2.9, 4.4], "range": [4.8, 3.9, 3.4], "range_without_RPBE": [4.1, 3.4, 2.9]}}}, "in_rev-vdW-DF2": {"apart": {"Mo(CH2CHCH2)Cp(CO)2*": "Mo to 6 Mo; C to 3 Mo (×3); H to 1 Mo (×3); C to 1 Mo (×6); C to 2 Mo; O to 1 Mo (×2)", "O*": "O to 3 Mo", "Mo(cyclo[CCHCHCHCH])(CH2CHCH2)(CO)2*": "Mo to 6 Mo; C to 3 Mo (×2); H to 1 Mo (×2); C to 1 Mo (×3); C to 2 Mo (×4); C to 4 Mo; O to 3 Mo; O to 1 Mo", "OH*": "O to 2 Mo"}, "along_the_path": {"before": {"eV_against_the_top_on_the_structures_mesh": -1.14, "parting_C14–H15_Å": 1.09, "forming_H15–O24_Å": 2.25, "bonded": "Mo to 5 Mo; C to 2 Mo (×2); H to 1 Mo; C to 1 Mo (×4); C to 3 Mo (×2); O to 1 Mo (×2); O to 2 Mo"}, "top": {"eV_against_the_top_on_the_structures_mesh": 0.0, "parting_C14–H15_Å": 1.55, "forming_H15–O24_Å": 1.2, "bonded": "Mo to 5 Mo; C to 2 Mo (×2); H to 1 Mo (×2); C to 1 Mo (×4); C to 3 Mo (×2); O to 1 Mo (×2); O to 2 Mo"}, "after": {"eV_against_the_top_on_the_structures_mesh": -0.56, "parting_C14–H15_Å": 2.92, "forming_H15–O24_Å": 0.97, "bonded": "Mo to 5 Mo; C to 2 Mo (×2); H to 1 Mo; C to 1 Mo (×4); C to 3 Mo (×2); O to 1 Mo (×2); O to 2 Mo"}}, "at_the_top": {"bonds_to_the_slab_Å": {"Mo1–Mo(s)": [2.58, 2.66, 2.97, 3.04, 3.08], "C7–Mo(s)": [2.35, 2.46], "H8–Mo(s)": [2.1], "C10–Mo(s)": [2.41], "C12–Mo(s)": [2.33], "C14–Mo(s)": [2.26, 2.26], "H15–Mo(s)": [2.0], "C16–Mo(s)": [2.28], "C18–Mo(s)": [2.39], "C20–Mo(s)": [2.1, 2.23, 2.29], "O21–Mo(s)": [2.09], "C22–Mo(s)": [2.19, 2.29, 2.42], "O23–Mo(s)": [2.12], "O24–Mo(s)": [1.98, 2.09]}, "own_bonds_Å": {"Mo1–C2": 2.33, "Mo1–C5": 2.69, "C2–C5": 1.41, "C5–C7": 1.46, "C10–C12": 1.42, "C12–C14": 1.46, "C14–C16": 1.47, "C10–C18": 1.41, "C16–C18": 1.45, "Mo1–C20": 2.14, "C20–O21": 1.32, "Mo1–C22": 2.04, "C22–O23": 1.3, "H15–O24": 1.2}, "bader_charge_e": -3.61, "bader_charges_e": {"Mo1": 0.82, "C2": -0.2, "C5": -0.1, "C7": -0.33, "C10": -0.11, "C12": -0.18, "C14": -0.44, "C16": -0.22, "C18": -0.14, "C20": -0.15, "O21": -1.06, "C22": -0.03, "O23": -1.1, "O24": -1.09}, "work_function_eV": {"clean": 4.46, "with_it": 4.25}, "d_band_centre_of_the_bonded_atoms_when_clean_eV": -0.19, "largest_move_of_a_slab_atom_Å": 0.39, "wavenumbers_cm-1": "1403i 91 98 124 132 152 156 163 169 177 183 186 226 249 263 279 319 329 339 350 358 375 393 404 416 427 478 489 509 538 564 606 675 687 775 783 802 806 843 856 872 882 925 932 963 991 1004 1048 1078 1115 1139 1147 1180 1203 1213 1222 1283 1289 1359 1385 1387 1465 1540 2556 2870 2897 2916 3026 3038 3103 3121 3135", "structure_Å": "Mo1 0.00 0.00 0.93; C2 -1.38 -0.56 2.72; H3 -0.81 -1.30 3.30; H4 -1.64 0.34 3.28; C5 -2.31 -1.07 1.79; H6 -2.19 -2.12 1.48; C7 -3.53 -0.44 1.32; H8 -4.35 -1.23 1.30; H9 -3.87 0.37 1.99; C10 2.45 -3.41 2.38; H11 2.33 -4.49 2.48; C12 3.64 -2.73 1.99; H13 4.62 -3.22 1.86; C14 3.41 -1.29 1.96; H15 4.60 -0.31 2.05; C16 2.01 -1.13 2.37; H17 1.57 -0.17 2.70; C18 1.45 -2.44 2.62; H19 0.46 -2.67 3.00; C20 1.67 1.24 0.42; O21 2.36 2.05 1.20; C22 -1.27 1.59 1.10; O23 -2.06 2.30 1.85; O24 5.54 0.29 1.61; Mo(s) -0.43 -1.16 -1.42; Mo(s) 1.96 0.20 -1.38; Mo(s) -2.51 0.39 -0.61; Mo(s) -0.16 1.95 -0.75; Mo(s) 2.10 -2.17 0.34; Mo(s) -4.87 -0.86 -0.70; Mo(s) 4.44 -0.60 0.08; Mo(s) 2.27 3.15 -0.58; Mo(s) -2.09 3.48 0.09; Mo(s) 6.78 0.79 0.14"}}, "notes": ["Whatever has over nine atoms other than H is in a wider cell than the rest. Each energy is taken against its own cell's clean slab."], "doubts": ["Some of these results are doubtful; see the notes after them."], "notes_on_the_results": {"doubts": ["Mo(CH2CHCH2)Cp(CO)2* has a ring that lies on the slab, and holds its Mo by only one carbon, so it's well on the way to splitting.", "Mo(cyclo[CCHCHCHCH])(CH2CHCH2)(CO)2* has a ring that lies on the slab, and holds its Mo by only one carbon, so it's well on the way to splitting."]}, "run_times": ["a search for a fragment's poses with the learned potential PET-MAD (122 atoms): 5,592 s on 16 vCPUs (Intel Xeon 6975P-C).", "a search for a step's saddles with the learned potential PET-MAD, 2 runs (123 atoms): 3,487 to 6,039 s each on 16 vCPUs (AMD EPYC 9755, Intel Xeon 6975P-C).", "rev-vdW-DF2 search for a saddle and its ends in our DFT code, with the learned potential PET-MAD choosing the steps, 3 runs (123 atoms): 1,970 to 4,230 s each on 16 vCPUs (AMD EPYC 9755).", "rev-vdW-DF2 relaxation of a slab in our DFT code (99 atoms): 82 s on 16 vCPUs (AMD EPYC).", "rev-vdW-DF2 single point on a slab in our DFT code, with a search for lower electronic states, 3 runs (99 to 123 atoms): 57 to 1,189 s each on 16 vCPUs (AMD EPYC, AMD EPYC 9755).", "r²SCAN+rVV10 single point on a slab in our DFT code, with a search for lower electronic states, 2 runs (99 to 123 atoms): 197 to 600 s each on 16 vCPUs (AMD EPYC, AMD EPYC 9755).", "optB88-vdW single point on a slab in our DFT code, with a search for lower electronic states, 2 runs (99 to 123 atoms): 90 to 166 s each on 16 vCPUs (AMD EPYC, AMD EPYC 9755).", "RPBE single point on a slab in our DFT code, with a search for lower electronic states, 2 runs (99 to 123 atoms): 51 to 122 s each on 16 vCPUs (AMD EPYC, AMD EPYC 9755).", "searches for saddles and their ends with a learned potential, and not DFT (123 atoms): 35 s on one shared H100.", "rev-vdW-DF2 force constants of an adsorbate by finite differences in our DFT code, 4 runs (123 atoms): 2,580 to 3,332 s each on 16 vCPUs (AMD EPYC 9755)."]}